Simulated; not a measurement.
{"formula": "Sr4BiO(PO4)3", "space_group": "P2_1/m", "property": "orbital make-up of the electronic states", "method": {"name": "r²SCAN, with Löwdin's projections of the states", "program": "our DFT code", "known_error": "In our tests on 61 crystals, our DFT code and VASP agreed within 0.05 eV on a centre and 1 point on a share nine times in ten, but another choice of orbitals often changes a share by 10 to 60% of itself, and typically moves a centre by 0.1 eV, or by 0.3 for an early metal's d and 0.7 for a metal's p."}, "notes": ["Our DFT code projects the states on free atoms' orbitals, made orthogonal by Löwdin's method, and our own script averages over energy, so counts and shares are approximate.", "A shell's centre is the mean energy of the middle 80% of its filled states, over all its element's atoms, and its marks are the means around their 10% and 90% points. Its count includes its share of the bonds, so a formally empty shell has one too.", "What a shell has below the lowest energy that is counted, as in the 2s bands of N, O and F, is left out, so its count can be short.", "Energies are from the valence-band top, and states are counted down to −12 eV, or −17 for Bi 6s. A shell may have gaps between its marks, so its centre is a mean and needn't be a level. Weight in a distant band can pull a mark far out, and the centre too.", "The shares of the highest filled and the lowest empty state are means over any states that are degenerate with them. Those within 0.3 eV can differ, since a flatter band nearby can outweigh that state.", "The rest of the states lies in shells that aren't named, such as most elements' outer s, or in no orbital, as between the atoms. Most metals' empty p shells aren't projected on, so their neighbours' counts and shares take in part of that weight.", "The empty d shell of Sr is projected on for the shares, and not for the counts.", "The d shell of Sr is wide enough to take in part of the neighbours' states, so its weight in the filled states can be too high.", "These states are calculated without spin–orbit coupling, which would split Bi 6p.", "The remaining notes are on the crystal's structure and ground state.", "With spin–orbit coupling a gap in r²SCAN is usually too narrow, so it needn't be nearer the real one than the gap without."], "caution": "The crystal's structure or ground state is in some doubt; see the notes after the results.", "structure": {"cell": {"a": 9.63, "b": 7.27, "c": 9.804, "beta": 119.72}, "sites": [["Sr", "2e", 0.0106, 0.25, 0.2354], ["Sr", "2e", 0.2283, 0.25, 0.9818], ["Sr", "4f", 0.3374, 0.0016, 0.6739], ["Bi", "2e", 0.7638, 0.25, 0.7605], ["P", "2e", 0.3882, 0.25, 0.362], ["P", "2e", 0.63, 0.25, 0.0365], ["P", "2e", 0.965, 0.25, 0.5946], ["O", "2e", 0.1476, 0.25, 0.6726], ["O", "2e", 0.3312, 0.25, 0.4833], ["O", "2e", 0.5228, 0.25, 0.8561], ["O", "2e", 0.5274, 0.25, 0.1177], ["O", "2e", 0.5718, 0.25, 0.4419], ["O", "2e", 0.8846, 0.25, 0.4149], ["O", "2e", 0.9692, 0.25, 0.9688], ["O", "4f", 0.0949, 0.5806, 0.3518], ["O", "4f", 0.2631, 0.577, 0.9072], ["O", "4f", 0.3218, 0.0801, 0.2523]], "relaxed_in": "r²SCAN", "starting_structure": "a calculated one from the Materials Project"}, "values": {"filled_shells": {"Bi 6s": {"electrons_per_atom": 1.9, "centre_eV": -7.86, "lower_mark_eV": -11.3, "upper_mark_eV": -0.8}, "Bi 6p": {"electrons_per_atom": 1.3, "centre_eV": -3.33, "lower_mark_eV": -6.4, "upper_mark_eV": -0.7}, "P 3p": {"electrons_per_atom": 1.0, "centre_eV": -5.24, "lower_mark_eV": -5.8, "upper_mark_eV": -3.7}, "O 2p": {"electrons_per_atom": 5.1, "centre_eV": -2.8, "lower_mark_eV": -5.9, "upper_mark_eV": -0.8}}, "shares_within_0.3_eV_of_the_valence_band_top_percent": {"O 2p": 83, "Bi 6s": 8, "Bi 6p": 4, "Sr 4d": 2, "the rest": 3}, "shares_within_0.3_eV_of_the_conduction_band_bottom_percent": {"Bi 6p": 63, "O 2p": 15, "Sr 4d": 7, "P 3p": 1, "the rest": 13}, "shares_of_the_highest_filled_state_percent": {"O 2p": 79, "Bi 6s": 12, "Bi 6p": 4, "Sr 4d": 2, "the rest": 3}, "shares_of_the_lowest_empty_state_percent": {"Bi 6p": 53, "O 2p": 15, "Sr 4d": 4, "P 3p": 1, "Bi 6s": 1, "the rest": 25}}, "ground_state": {"method": "r²SCAN", "program": "our DFT code", "energy_above_hull_meV_per_atom": 7, "magnetic_order": "none"}, "notes_on_the_results": {"notes": ["The remaining notes are on the crystal's structure and ground state.", "The ground state's band edges weren't searched for again with spin–orbit coupling, so its gap with that may be too wide.", "Without spin–orbit coupling, a wide gap in r²SCAN of an oxide of Bi is typically within about 10% of the measured edge of absorption."]}, "run_times": {"this_property": ["Our DFT code, r²SCAN single point with density of states, 2 runs (42 atoms, 36 k-points, 392-point k-mesh for the density of states): 2.0 to 2.3 min each on 16 vCPUs (AMD EPYC).", "Of these, the runs added for the analysis of the shells (methods run: r²SCAN) used 32 vCPU-minutes.", "Of these, the runs added for the analysis of the band edges (methods run: r²SCAN) used 36 vCPU-minutes.", "A calculation may also rest on runs that weren't added for it."]}}